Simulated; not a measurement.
{"formula": "Cs3RbH4", "space_group": "I4/mmm", "property": "relaxed structure and formation energy", "method": {"name": "r²SCAN+rVV10", "program": "dft"}, "notes": ["A learned potential took the relaxation's first steps, and DFT finished it. No distortion of lower symmetry was looked for, except any that an order of spins or orbitals brings, so the crystal may be unstable against one.", "The hull is built from a list of measured and predicted phases of these elements, in the same method. Most of those were relaxed by a learned potential and then loosely by DFT, which in a few left the potential's cell as it was.", "The formation energy leaves out zero-point energy, which matters with so much hydrogen.", "A label such as Cs1 counts that element's sites, in the structure's order.", "The formation energy is relative to bcc Cs, bcc Rb and H₂ molecules.", "Our list of phases has no other structure of this formula, so none was compared.", "The gap in r²SCAN+rVV10 is typically 20 to 30% too narrow, by our tests."], "values": {"formation_energy_eV_per_atom": -0.284, "energy_above_hull_meV_per_atom": 11, "cohesive_energy_eV_per_atom": 1.85, "band_gap_eV": 2.47, "gap_is_direct": true, "least_direct_gap_eV": 2.47, "density_g_per_cm3": 3.37, "volume_Å3_per_atom": 30.04, "magnetic_order": "none", "dimensions_of_bonding": 3, "is_polar": false, "nearest_neighbours_Å": {"Rb–H": 2.97, "Cs–H": 3.11}, "neighbours": {"Cs1": "6 H (4 at 3.11 and 2 at 3.25 Å) [CsH₆ octahedron]", "Cs2": "6 H at 3.11 Å [CsH₆ octahedron]", "Rb": "6 H (2 at 2.97 and 4 at 3.11 Å) [RbH₆ octahedron]", "H1": "4 Cs at 3.11 Å and 2 Rb at 3.11 Å", "H2": "1 Rb at 2.97 Å and 5 Cs (4 at 3.11 and 1 at 3.25 Å)"}, "lowest_mixture_of_other_formulas": [{"formula": "CsH", "space_group": "Pm-3m", "share_of_atoms": 0.75, "formation_energy_eV_per_atom": -0.3, "structure_is_from": "the Materials Project"}, {"formula": "RbH", "space_group": "Fm-3m", "share_of_atoms": 0.25, "formation_energy_eV_per_atom": -0.279, "structure_is_from": "the Materials Project"}], "energy_above_that_mixture_meV_per_atom": 11}, "structure": {"cell": {"a": 6.217, "c": 12.435}, "sites": [["Cs", "2a", 0, 0, 0], ["Cs", "4d", 0, 0.5, 0.25], ["Rb", "2b", 0, 0, 0.5], ["H", "4c", 0, 0.5, 0], ["H", "4e", 0, 0, 0.2613]], "relaxed_in": "r²SCAN+rVV10", "before_relaxation": {"source": "a calculated one from the Alexandria database", "space_group": "I4/mmm", "cell": {"a": 6.295, "c": 12.56}, "sites": [["Cs", "2a", 0, 0, 0], ["Cs", "4d", 0, 0.5, 0.25], ["Rb", "2b", 0, 0, 0.5], ["H", "4c", 0, 0.5, 0], ["H", "4e", 0, 0, 0.2605]]}}, "notes_on_the_results": {"notes": ["The CsH in the mixture lies 7 meV per atom below a measured form, which is in space group Fm-3m (COD 9008622).", "The relaxed crystal is itself among the listed phases, one from Alexandria.", "No moments survive from a start with parallel spins.", "The band gap is direct, at the zone-boundary point k = (0.5, 0.5, 0). Here k is in the reciprocal axes of the conventional cell."], "on_the_method": {"known_error": "On compounds with a large volume per atom in our tests, it missed measured formation enthalpies by 0.06 eV per atom and volumes by 1.7% on average. Its competing phases and elements may have used any of our builds. Put on one zero, their energies agreed within 0.13 meV per atom in nine of ten, but about one magnetic run in fifty ended in another state."}}, "run_times": {"relaxation_and_ground_state": ["The learned potential PET-MAD, first guess at the structure, which DFT may not use (8 atoms): 12 s on 4 vCPUs (AMD EPYC).", "r²SCAN+rVV10 single point, 2 runs (8 atoms): 6 s (144 k-points) and 8 s (36 k-points, spin-polarised) on 4 vCPUs (AMD EPYC).", "r²SCAN+rVV10 relaxation (8 atoms, 36 k-points, 4 steps): 8 s on 4 vCPUs (AMD EPYC).", "r²SCAN+rVV10 single point with band energies, 3 runs (8 atoms, 36 k-points): from 4 s (bands at 13 k-points) to 8 s (bands at 49 k-points) on 4 vCPUs (AMD EPYC), summing to 19 s.", "Together these used 3.5 vCPU-minutes."]}}